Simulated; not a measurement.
{"formula": "Ba4SeS3", "space_group": "Cmmm", "property": "point defect", "of": {"defect": "Ba vacancy", "site": ["Ba", "4j", 0, 0.2473, 0.5]}, "method": {"name": "r²SCAN+rVV10 supercell at one k-point, searched from several starting structures in PBEsol, corrected for its size, and set against HSE06's band edges", "program": "VASP 6.6.1, with our DFT code for the band edges and the permittivity, and pydefect 0.10.1 for the correction", "known_error": "This sort of defect wasn't checked systematically, but donors' levels deeper than 0.1 eV were 0.4 eV from measured ones on average, and anion vacancies' 0.6 eV, and localised holes were up to 0.8 eV too deep; formation energies were 0.5 eV off for Schottky and Frenkel pairs, nearly all in halides, and a like calculation of neutral oxygen vacancies was 0.8 eV off."}, "notes": ["At a charge of 0 or above, the vacancy's holes can bond the anions around it in many ways. So further starting structures brought those anions together, or moved one towards the empty site. The most promising new structures, if any, were also relaxed in r²SCAN+rVV10, and count where it finds them clearly lower. A still lower one isn't ruled out.", "The remaining notes are on the crystal's structure and ground state.", "The gap in r²SCAN+rVV10 is typically 20 to 30% too narrow, by our tests."], "caution": "Some of these results are doubtful; see the notes after them.", "structure": {"cell": {"a": 9.118, "b": 12.894, "c": 4.558}, "sites": [["Ba", "4g", 0.2446, 0, 0], ["Ba", "4j", 0, 0.2473, 0.5], ["Se", "2c", 0.5, 0, 0.5], ["S", "2d", 0, 0, 0.5], ["S", "4e", 0.25, 0.25, 0]], "relaxed_in": "r²SCAN+rVV10", "starting_structure": "a calculated one from the Alexandria database"}, "values": {"host_band_gap_eV": 2.99, "stable_charges": [2, -1, -2], "further_charges_may_be_stable": true, "transition_levels": [{"charges": "+2/-1", "above_valence_band_eV": 0.76, "below_conduction_band_eV": 2.23}, {"charges": "-1/-2", "above_valence_band_eV": 1.07, "below_conduction_band_eV": 1.93, "kind": "hole localised at the defect"}], "formation_energy_with_fermi_level_at_valence_band_top_eV": {"+3": 1.19, "+2": 1.16, "+1": 2.22, "0": 3.31, "-1": 3.44, "-2": 4.5}, "formation_energy_with_fermi_level_in_mid_gap_eV": 1.51, "growth_for_these_energies": {"favours_the_defect": "most", "chemical_potentials_from_elements_at_0_K_eV": {"Ba": -4.65}, "in_equilibrium_with": ["the phases into which the crystal would decompose, in its place", "solid BaSe from the Materials Project", "solid BaSe₃ from the Materials Project"]}, "opposite_growth": {"chemical_potentials_from_elements_at_0_K_eV": {"Ba": 0.0}, "in_equilibrium_with": ["the phases into which the crystal would decompose, in its place", "elemental Ba"], "adds_to_formation_energy_eV": 4.65}, "unpaired_electrons": {"+2": 0, "-1": 1, "-2": 0}, "capture_of_a_carrier": {"charge_before": -1, "captures": "electron", "zero_phonon_line_eV": 1.93, "relaxation_energy_eV": 0.43, "mean_phonon_energy_meV": 19, "huang_rhys_factor": 22.7, "classical_barrier_to_nonradiative_capture_eV": 1.3, "emission_peak_if_radiative_eV": 1.5, "emission_width_at_300_K_eV": 0.36}}, "ground_state": {"method": "r²SCAN+rVV10", "program": "our DFT code", "energy_above_hull_meV_per_atom": 5, "magnetic_order": "none"}, "notes_on_the_results": {"notes": ["Charges from +4 to −2 were calculated, in a supercell of 48 atoms whose images lie 12.1 Å apart. There, at one mean-value k-point, away from Γ, VASP relaxed 46 defect structures with PBEsol, and then, with r²SCAN+rVV10, the best at each charge that the defect held. A relaxation stops, often at its first step in the second functional, once it is predicted to gain under 4 meV more in the first or 8 meV in the second, and that gain is counted. One that runs out of steps may have up to 50 meV left. The size correction (after Kumagai and Oba) uses a static permittivity of 12.7. Of two sites it is on the one that is lowest at a charge of −2, by 0.01 eV in PBEsol. Its other charges were started only there, and on another site its levels may differ.", "Aligned by the mean electrostatic potential, HSE06's valence-band top lies 0.37 eV below r²SCAN+rVV10's, and its conduction-band bottom 0.29 eV above r²SCAN+rVV10's, whose gap is 2.33 eV with the supercell's settings. Unless it is said below, a deep level stays put while those edges move, so its depth changes by that edge's shift.", "The level (+2/−1) takes more than one electron at once (negative U), and there the charge +1 lies 0.30 eV higher and 0 lies 0.64 eV higher. At the level (−1/−2) the hole is localised on a pair of S that were 6.17 Å apart. Its energy is taken from the orbital that it empties, in the distorted cell with that orbital filled, since r²SCAN would spread it out, and moves with the valence-band top from r²SCAN to HSE06.", "At a charge of −2, its 5 nearest S (at first 3.19 to 3.22 Å away) move about 0.2 Å outwards, and its nearest Se (at first 3.26 Å away) moves by under 0.05 Å on average. At a charge of +2, one Se atom nearby moves 2.8 Å, into the empty site, and then has 2 S at 2.26 Å. At a charge of −1 the defect has the localised hole. It is shared by two S, which close from 6.17 to 5.99 Å and hold 41% and 39% of its orbital.", "At a charge of 0 it or the atoms near it can rearrange, but the best such structure that was found misses being stable by 0.64 eV where it comes nearest: one Se atom nearby moves 3.4 Å, into the empty site, and then has 2 S at 2.54 to 2.65 Å and 1 Ba at 3.07 Å.", "These energies put the crystal 5 meV per atom above its competing phases of other formulas, which is within the functional's error, so it is taken as level with them, which narrows the chemical potentials' range or fixes them.", "At a charge of −1 the defect can capture an electron from the conduction-band bottom, which frees 1.93 eV. The atoms then move, by 2.7 amu^½ Å in mass-weighted distance, and give 0.43 eV to phonons, so the emission peaks at 1.50 eV. Of that relaxation, 0.24 eV is the correction for the cell's size, mostly for the ions' polarisation beyond it. The motion and its forces are only those within the cell. By the forces that set off that motion, the phonons' mean energy is 19 meV, and so the Huang–Rhys factor is 23. That makes the band 0.21 eV wide at half its height in the cold, and 0.36 eV at 300 K. The two states' parabolas cross 1.3 eV up, which is the classical barrier to capture without light. Any error in HSE06's gap passes into these energies. Stiff modes rule the phonons' mean energy, so the Huang–Rhys factor is a lower bound. In our tests in GaN, this method's emission peaks were 0.15 to 0.9 eV too low.", "These further numbers aren't settled. A state at a charge of +4 isn't counted, since this method can't put a further, loosely held hole on the same footing as the trapped first one. If it is counted, then by r²SCAN+rVV10's own states, at +4, +3, +2, +1, 0, −1 and −2, without the trapped one, (+4/+2) lies 0.04 eV above the valence-band top.", "With the Fermi level less than 0.74 eV below the conduction-band bottom its energy is below zero, so it would form until it had pushed the Fermi level back.", "Only the nearest neighbours are listed, so longer bonds may be left out. HSE06 often makes so wide a gap too narrow, by a few tenths of an eV or, in the widest, by over 2 eV, so levels may lie further from one edge or both than is given, and one just inside the true gap may be missed. The edges' error also passes into the formation energies of charged states, and of those with a shallow or localised carrier."]}, "run_times": {"this_property": ["Our DFT code, r²SCAN single point, 2 runs (8 atoms): 7 s (32 k-points) and 11 s (128 k-points) on 4 vCPUs (AMD EPYC).", "Our DFT code, r²SCAN single point with band energies, 2 runs (8 atoms, 32 k-points): 9 s (bands at 15 k-points) and 15 s (bands at 63 k-points) on 4 vCPUs (AMD EPYC).", "Our DFT code, HSE06 single point with band energies (8 atoms, 45 k-points, bands at 3 k-points): 53 s on 16 vCPUs (Intel Xeon).", "Our DFT code, r²SCAN single point with band energies (8 atoms, 105 k-points, bands at 4 k-points): 14 s on 4 vCPUs (Intel Xeon).", "Our DFT code, r²SCAN DFPT Γ-point phonons, permittivity and Born charges with their ground state (8 atoms, 54 k-points, further k-points of its own for the field's response): 37 s on 16 vCPUs (Intel Xeon).", "pydefect, finite-size charge corrections, 53 runs: 1 to 5 s each on 4 vCPUs, summing to 2.0 min.", "Its runs, timed or not, include those on the perfect crystal, and any on an element, but not those behind its hull of competing phases."]}}